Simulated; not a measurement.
{"formula": "Rb2LiGeBr5", "space_group": "Cmc2_1", "property": "orbital make-up of the electronic states", "method": {"name": "r²SCAN+rVV10, with Löwdin's projections of the states", "program": "our DFT code", "known_error": "In our tests on 61 crystals, our DFT code and VASP agreed within 0.05 eV on a centre and 1 point on a share nine times in ten, but another choice of orbitals often changes a share by 10 to 60% of itself, and typically moves a centre by 0.1 eV, or by 0.3 for an early metal's d and 0.7 for a metal's p."}, "notes": ["Our DFT code projects the states on free atoms' orbitals, made orthogonal by Löwdin's method, and our own script averages over energy, so counts and shares are approximate.", "A shell's centre is the mean energy of the middle 80% of its filled states, over all its element's atoms, and its marks are the means around their 10% and 90% points. Its count includes its share of the bonds, so a formally empty shell has one too.", "Energies are from the valence-band top, and states are counted down to −17 eV. A shell may have gaps between its marks, so its centre is a mean and needn't be a level. Weight in a distant band can pull a mark far out, and the centre too.", "The shares of the highest filled and the lowest empty state are means over any states that are degenerate with them. Those within 0.3 eV can differ, since a flatter band nearby can outweigh that state.", "The rest of the states lies in shells that aren't named, such as most elements' outer s, or in no orbital, as between the atoms. Most metals' empty p shells aren't projected on, so their neighbours' counts and shares take in part of that weight.", "These states are calculated without spin–orbit coupling, which would split Br 4p and Rb 4p.", "The remaining notes are on the crystal's structure and ground state.", "The gap of a halide in r²SCAN+rVV10 is typically 25 to 35% too narrow, by our tests."], "structure": {"cell": {"a": 4.297, "b": 19.478, "c": 13.543}, "sites": [["Rb", "4a", 0, 0.1026, 0], ["Rb", "4a", 0, 0.1283, 0.3843], ["Li", "4a", 0, 0.4362, 0.2302], ["Ge", "4a", 0, 0.2133, 0.6672], ["Br", "4a", 0, 0.0588, 0.634], ["Br", "4a", 0, 0.2775, 0.0301], ["Br", "4a", 0, 0.3071, 0.3076], ["Br", "4a", 0, 0.3461, 0.6878], ["Br", "4a", 0, 0.4994, 0.3853]], "relaxed_in": "r²SCAN+rVV10", "starting_structure": "a calculated one from the Alexandria database"}, "values": {"filled_shells": {"Rb 4p": {"electrons_per_atom": 6.0, "centre_eV": -9.54, "lower_mark_eV": -9.7, "upper_mark_eV": -9.4}, "Ge 4s": {"electrons_per_atom": 2.0, "centre_eV": -5.99, "lower_mark_eV": -8.4, "upper_mark_eV": -0.2}, "Ge 4p": {"electrons_per_atom": 1.6, "centre_eV": null, "lower_mark_eV": null, "upper_mark_eV": -2.2}, "Br 4p": {"electrons_per_atom": 5.6, "centre_eV": -1.64, "lower_mark_eV": -3.1, "upper_mark_eV": -0.7}}, "shares_within_0.3_eV_of_the_valence_band_top_percent": {"Br 4p": 75, "Ge 4s": 22, "Ge 4p": 1, "the rest": 2}, "shares_within_0.3_eV_of_the_conduction_band_bottom_percent": {"Ge 4p": 75, "Br 4p": 14, "the rest": 11}, "shares_of_the_highest_filled_state_percent": {"Br 4p": 75, "Ge 4s": 23, "Ge 4p": 1, "the rest": 1}, "shares_of_the_lowest_empty_state_percent": {"Ge 4p": 76, "Br 4p": 11, "the rest": 13}}, "ground_state": {"method": "r²SCAN+rVV10", "program": "our DFT code", "energy_above_hull_meV_per_atom": 26, "magnetic_order": "none"}, "notes_on_the_results": {"notes": ["Part of Ge 4p lies far down, among the s bands, which pull its lower mark down to −12.8 eV, and can pull its centre too, which comes out at −3.86 eV, so neither is given as a value.", "The highest energy at which Rb 4p holds most of the states is −9.38 eV, and the next band begins 1.90 eV above that."]}, "run_times": {"this_property": ["Our DFT code, r²SCAN+rVV10 single point with density of states (18 atoms, 108 k-points, 676-point k-mesh for the density of states): 2.7 min on 16 vCPUs (Intel Xeon)."]}}